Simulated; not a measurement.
{"material": "amorphous SiO₂/largely crystalline HfO₂ with an oxide layer of Nd, at 3.6×10¹⁴ cations/cm²", "family": "thinner and thicker dipole layers between amorphous silica and largely crystalline hafnia", "design": {"dopant": "Nd", "codopant": null, "share": 50, "cations": 4}, "added_cations_1e14_per_cm2": {"Nd": 3.63}, "method": "Learned potentials made this structure. NEP89 quenched the two films, and PET-MAD relaxed them, and then, with every mass set to 25 u, melted the middle of the stack at 5000 K, held it at 3200 K for 4.5 ps, cooled it to 1400 K in 9 ps and then to 100 K, and relaxed it. r²SCAN in our DFT code at 500 eV (PAW, Γ point, dipole correction) then relaxed it for up to 12 steps, towards 0.12 eV/Å. Atoms tagged 0 stayed where the potentials put them, and those tagged 2 moved as one body. The undoped stacks' and crystalline oxides' values were calculated beforehand in our DFT code, with the same PAW files. A threshold shift is the vacuum step of a blank, which is the same stack with a layer of HfO₂, less this stack's. The learned potential is poor for open 4f shells, so it melted La in place of Nd, and only the DFT relaxation tells the two apart. There Nd is trivalent, with its 4f electrons held in the core, so their levels are left out of the gap. The blank's layer has as many cations as this one. What HSE06 adds to the blank is taken from a blank with eight. No cell was tested for whether bonds still join the silica to the hafnia.", "check_against_measurements": "At this dose the method failed its check. With La, Al and Y, mean shifts from the blank were 0.165 V off, where predicting no shift gives 0.166, though the three came out in the measured order. From the stack with no layer, which wasn't the check's zero, they were 0.05 V off. The measured values were interpolated or scaled from other doses, and the other elements and quantities are unchecked at this one. No measured shift was compared for Nd.", "limits": "There is no silicon channel, gate metal or fixed charge, and the layer was put at the interface by hand. The potentials have no explicit long-range electrostatics. PET-MAD's energies favour large dipoles more than r²SCAN's do, so it probably exaggerates differences between layers. The slab's free faces can set its gap. The melt's height is fixed by an assumed volume for each oxide, which the added thickness mostly repeats.", "note": "This is one small glass. Its step scatters from glass to glass by 0.6 to 1.2 V, depending on the layer, so only the mean of many is a prediction. A state's shares are as our DFT code divides it among the atoms, and another division would give other shares.", "caution": "Some of these results are doubtful; see the notes after them.", "zero_of_the_shifts": "The blank only adds HfO₂ to HfO₂, which should shift nothing, yet its vacuum step lies 0.21 ± 0.05 V from that of the stack with no layer, for an unknown cause. So the zero of these shifts is unsure by about that much, and those from the blank were mostly more negative than the measured ones.", "threshold_shift_of_all_cells_V": {"mean": -0.3, "standard_error": 0.073, "cells": 127, "mean_from_the_stack_with_no_layer": -0.086}, "r2SCAN": {"vacuum_step_hafnia_less_silica_eV": -1.0, "slab_gap_eV": 4.084, "highest_filled_state_shares": {"O": 0.94, "Si": 0.01, "Hf": 0.0, "Nd": 0.04}, "lowest_empty_state_shares": {"O": 0.39, "Si": 0.0, "Hf": 0.61, "Nd": 0.0}, "threshold_shift_V": -0.228, "largest_force_left_eV_per_angstrom": 0.154, "dopants": {"Nd": {"effective_coordination_number": 4.54, "oxygen_bond_angstrom": 2.335, "share_of_its_oxygens_on_Si": 0.83, "share_of_its_oxygens_on_Hf": 0.44}}, "Si_O_Si_bridges": 40, "oxygens_on_one_Si": 16, "O_O_bonds": 0}, "structure_from_the_learned_potentials": {"cell_angstrom": [10.5, 10.5, 28.0], "elements": "O Si Si O O O Si O O O O Si O Si Si O Si Si O O O Si Si O O O O O O O O O Si O O O Si Si O O O Si O O O O Si O Si O Si O O O O Si O O Si Si O O Si Si O O Si O Si O O O Hf O O Hf O O Hf O O O Hf Hf Hf O O Hf O O Hf O O Hf O O O Hf O O O O O O Hf Hf O O O O O O O O O O O Hf Hf O O O O O O Hf Hf O O Hf O O Hf Hf Hf O O O O Hf O Hf Hf Hf Nd Nd O O Nd Nd O O O O", "tags": "1101111001111010111110111011011110010100000000110000011001111100100100001221221122211221221112221111111221112112122212211121221222112222211112211111111111", "positions_angstrom": [[1.222, 2.42, 9.784], [1.668, 7.981, 9.412], [0.545, 3.571, 8.873], [0.297, 2.624, 12.349], [0.038, 4.692, 9.964], [3.482, 5.842, 12.645], [4.492, 4.65, 13.041], [4.433, 6.752, 5.286], [5.133, 9.379, 5.782], [7.366, 10.126, 9.906], [4.874, 5.55, 9.506], [10.008, 6.113, 10.56], [0.016, 8.004, 15.536], [8.955, 9.348, 6.923], [4.082, 9.495, 14.24], [5.259, 4.156, 5.342], [8.896, 8.102, 15.33], [7.85, 2.417, 13.663], [8.635, 0.99, 13.776], [5.487, 1.629, 10.274], [9.687, 6.151, 12.12], [8.358, 6.497, 8.176], [2.309, 9.58, 11.894], [4.635, 3.546, 11.81], [6.009, 5.26, 13.203], [4.256, 7.725, 7.724], [8.616, 6.462, 9.767], [1.998, 3.369, 17.037], [6.817, 6.023, 8.1], [3.66, 8.097, 15.059], [8.225, 9.078, 16.515], [7.01, 2.471, 12.285], [6.336, 0.766, 9.214], [9.848, 2.943, 7.899], [9.446, 10.3, 8.137], [1.267, 8.877, 12.914], [4.066, 5.213, 5.72], [0.622, 1.653, 11.103], [5.896, 3.523, 7.752], [5.955, 1.586, 5.827], [10.474, 4.151, 5.61], [6.244, 3.152, 6.207], [1.408, 8.662, 7.96], [2.59, 8.597, 5.719], [10.284, 9.016, 5.997], [8.441, 7.936, 7.497], [5.96, 2.943, 11.147], [9.763, 0.914, 10.535], [6.064, 0.06, 6.441], [7.864, 3.404, 6.02], [1.165, 8.214, 6.427], [2.559, 4.74, 5.273], [1.379, 4.453, 7.776], [7.672, 1.646, 8.758], [1.706, 0.615, 11.749], [1.242, 4.994, 6.224], [0.971, 6.608, 6.256], [2.522, 6.619, 9.296], [10.488, 3.402, 13.784], [8.7, 0.508, 9.379], [3.766, 9.38, 12.609], [6.74, 4.014, 10.157], [9.262, 3.897, 6.684], [3.867, 6.323, 8.513], [2.406, 9.035, 10.378], [5.434, 0.229, 7.94], [4.122, 8.143, 6.125], [0.366, 7.441, 10.171], [6.134, 4.733, 8.814], [9.126, 5.378, 7.326], [7.634, 10.082, 6.284], [3.843, 5.244, 7.319], [5.665, 10.296, 18.572], [5.53, 7.714, 20.911], [5.529, 10.437, 20.717], [0.215, 2.443, 17.187], [9.03, 7.714, 20.909], [7.282, 5.228, 22.672], [0.569, 7.45, 17.516], [7.181, 6.3, 19.089], [9.032, 10.437, 20.718], [0.279, 2.787, 22.722], [9.03, 3.935, 22.299], [9.046, 4.955, 18.608], [7.308, 2.474, 17.272], [3.779, 5.228, 22.672], [9.028, 2.463, 20.909], [3.83, 7.297, 17.034], [3.779, 8.036, 22.724], [7.279, 2.786, 22.727], [8.931, 10.298, 18.552], [0.192, 1.149, 19.014], [0.336, 2.334, 14.983], [9.031, 9.184, 22.301], [0.28, 8.036, 22.724], [0.281, 10.478, 22.674], [0.466, 6.283, 19.108], [2.128, 4.753, 18.589], [5.698, 9.769, 14.366], [5.544, 6.128, 17.008], [8.603, 9.031, 14.05], [7.286, 1.162, 19.03], [0.051, 9.119, 18.511], [0.279, 5.228, 22.672], [2.03, 3.934, 22.299], [7.347, 0.053, 15.124], [3.769, 3.768, 19.022], [1.381, 0.693, 16.779], [7.28, 10.477, 22.674], [2.385, 8.605, 17.723], [9.109, 6.667, 17.456], [9.032, 5.188, 20.715], [7.36, 9.04, 18.86], [2.031, 10.437, 20.717], [5.53, 5.188, 20.716], [5.53, 2.463, 20.912], [6.178, 0.639, 16.81], [5.53, 3.934, 22.299], [7.279, 6.599, 21.198], [5.537, 3.349, 17.113], [8.999, 3.643, 16.95], [2.063, 6.149, 16.862], [2.03, 2.462, 20.909], [0.765, 4.737, 14.046], [3.78, 2.787, 22.725], [3.78, 1.348, 21.2], [5.443, 4.767, 18.624], [7.28, 8.036, 22.726], [2.029, 5.188, 20.716], [2.03, 9.184, 22.3], [0.249, 3.818, 18.778], [5.286, 8.637, 17.501], [0.279, 6.598, 21.198], [5.531, 9.184, 22.301], [0.278, 1.348, 21.199], [2.029, 7.714, 20.908], [3.78, 10.478, 22.675], [8.946, 1.018, 16.876], [3.773, 0.593, 18.816], [1.863, 10.371, 18.524], [7.324, 3.826, 18.839], [7.279, 1.348, 21.2], [3.779, 6.599, 21.198], [7.093, 7.441, 17.473], [7.577, 6.634, 12.912], [0.612, 0.044, 14.55], [3.141, 0.217, 14.746], [3.97, 3.877, 14.362], [3.783, 2.345, 15.924], [1.814, 6.63, 13.794], [8.856, 3.683, 13.74], [6.936, 2.195, 15.012], [3.768, 6.344, 18.944], [7.84, 6.88, 15.265]]}, "structure_after_r2SCAN": {"cell_angstrom": [10.5, 10.5, 28.0], "elements": "O Si Si O O O Si O O O O Si O Si Si O Si Si O O O Si Si O O O O O O O O O Si O O O Si Si O O O Si O O O O Si O Si O Si O O O O Si O O Si Si O O Si Si O O Si O Si O O O Hf O O Hf O O Hf O O O Hf Hf Hf O O Hf O O Hf O O Hf O O O Hf O O O O O O Hf Hf O O O O O O O O O O O Hf Hf O O O O O O Hf Hf O O Hf O O Hf Hf Hf O O O O Hf O Hf Hf Hf Nd Nd O O Nd Nd O O O O", "tags": "1101111001111010111110111011011110010100000000110000011001111100100100001221221122211221221112221111111221112112122212211121221222112222211112211111111111", "positions_angstrom": [[1.215, 2.415, 9.784], [1.653, 8.006, 9.402], [0.545, 3.571, 8.873], [0.156, 2.783, 12.241], [0.033, 4.694, 9.935], [2.96, 5.512, 12.566], [4.046, 4.374, 12.898], [4.433, 6.752, 5.286], [5.133, 9.379, 5.782], [7.353, 10.139, 9.885], [4.88, 5.562, 9.497], [10.021, 6.116, 10.522], [-0.245, 7.796, 15.325], [8.955, 9.348, 6.923], [3.873, 9.289, 14.16], [5.259, 4.156, 5.342], [8.642, 7.934, 15.092], [7.568, 2.261, 13.509], [8.396, 0.888, 13.526], [5.351, 1.586, 10.143], [9.82, 6.113, 12.096], [8.358, 6.497, 8.176], [2.135, 9.601, 11.87], [4.29, 3.446, 11.532], [5.537, 5.003, 13.15], [4.256, 7.725, 7.724], [8.593, 6.404, 9.776], [1.633, 3.074, 16.831], [6.817, 6.023, 8.1], [3.343, 7.843, 14.818], [7.896, 8.8, 16.316], [6.677, 2.41, 12.2], [6.323, 0.755, 9.194], [9.848, 2.943, 7.899], [9.446, 10.3, 8.137], [1.062, 8.815, 12.787], [4.066, 5.213, 5.72], [0.542, 1.714, 11.098], [5.896, 3.523, 7.752], [5.955, 1.586, 5.827], [10.474, 4.151, 5.61], [6.244, 3.152, 6.207], [1.408, 8.662, 7.96], [2.59, 8.597, 5.719], [10.284, 9.016, 5.997], [8.441, 7.936, 7.497], [5.692, 2.903, 11.029], [9.702, 0.964, 10.518], [6.064, 0.06, 6.441], [7.864, 3.404, 6.02], [1.165, 8.214, 6.427], [2.559, 4.74, 5.273], [1.379, 4.453, 7.776], [7.644, 1.656, 8.732], [1.506, 0.643, 11.865], [1.242, 4.994, 6.224], [0.971, 6.608, 6.256], [2.554, 6.67, 9.336], [10.233, 3.355, 13.728], [8.674, 0.523, 9.355], [3.59, 9.36, 12.527], [6.646, 3.986, 10.187], [9.262, 3.897, 6.684], [3.867, 6.323, 8.513], [2.26, 9.163, 10.326], [5.434, 0.229, 7.94], [4.122, 8.143, 6.125], [0.317, 7.445, 10.071], [6.134, 4.733, 8.814], [9.126, 5.378, 7.326], [7.634, 10.082, 6.284], [3.843, 5.244, 7.319], [5.27, 10.081, 18.303], [5.141, 7.465, 20.64], [5.139, 10.188, 20.447], [-0.16, 2.205, 16.962], [8.64, 7.465, 20.639], [6.892, 4.979, 22.402], [0.228, 7.206, 17.279], [6.81, 6.081, 18.828], [8.643, 10.188, 20.448], [-0.11, 2.538, 22.452], [8.64, 3.686, 22.029], [8.68, 4.731, 18.336], [6.923, 2.267, 17.063], [3.389, 4.979, 22.402], [8.638, 2.214, 20.639], [3.472, 7.062, 16.769], [3.389, 7.787, 22.454], [6.89, 2.537, 22.457], [8.554, 10.041, 18.304], [-0.205, 0.903, 18.75], [-0.018, 2.154, 14.786], [8.642, 8.935, 22.03], [-0.109, 7.787, 22.453], [-0.109, 10.23, 22.404], [0.054, 6.026, 18.844], [1.758, 4.5, 18.327], [5.5, 9.476, 14.292], [5.207, 5.926, 16.729], [8.547, 9.082, 13.976], [6.921, 0.924, 18.778], [-0.325, 8.862, 18.283], [-0.111, 4.98, 22.402], [1.641, 3.685, 22.028], [7.115, -0.107, 14.957], [3.409, 3.53, 18.748], [0.934, 0.412, 16.51], [6.89, 10.228, 22.404], [2.019, 8.358, 17.482], [8.726, 6.421, 17.149], [8.642, 4.939, 20.444], [6.964, 8.816, 18.621], [1.641, 10.188, 20.447], [5.141, 4.939, 20.446], [5.141, 2.214, 20.641], [5.789, 0.456, 16.575], [5.141, 3.686, 22.029], [6.89, 6.35, 20.928], [5.178, 3.155, 16.849], [8.624, 3.405, 16.71], [1.719, 5.906, 16.638], [1.641, 2.213, 20.639], [0.275, 4.721, 14.26], [3.39, 2.538, 22.455], [3.39, 1.099, 20.93], [5.068, 4.558, 18.354], [6.891, 7.787, 22.456], [1.639, 4.939, 20.446], [1.64, 8.935, 22.03], [-0.132, 3.575, 18.534], [4.889, 8.417, 17.277], [-0.111, 6.349, 20.928], [5.141, 8.935, 22.03], [-0.111, 1.099, 20.929], [1.64, 7.465, 20.637], [3.39, 10.229, 22.405], [8.544, 0.748, 16.593], [3.374, 0.374, 18.533], [1.471, 10.116, 18.248], [6.947, 3.614, 18.608], [6.889, 1.099, 20.93], [3.39, 6.35, 20.928], [6.721, 7.244, 17.25], [7.535, 5.694, 12.869], [0.166, -0.135, 14.316], [2.978, -0.015, 14.767], [3.56, 3.401, 14.087], [3.426, 2.049, 15.789], [1.365, 6.533, 13.59], [8.548, 3.582, 13.54], [6.692, 2.023, 14.854], [3.414, 6.1, 18.687], [7.621, 6.725, 14.836]]}, "notes_on_the_results": {"known_limit": "Where our DFT code holds a lanthanide's 4f shell in the core, it uses pslibrary's PAW files with an added f projector. That projector was set by agreement with VASP, so a repeat in VASP isn't wholly independent. "}, "run_times": ["melt and quench of 2 cells with the learned potential PET-MAD, 64 runs (154 atoms): 2,499 to 5,071 s each on 4 vCPUs (AMD EPYC, Intel Xeon).", "r²SCAN relaxation in our DFT code, 127 runs (154 atoms): 107 to 627 s each on 16 vCPUs (AMD EPYC, Intel Xeon).", "HSE06 single point in our DFT code, 4 runs (154 atoms): 523 to 857 s each on 16 vCPUs (AMD EPYC, Intel Xeon)."]}